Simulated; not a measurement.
{"formula": "Sc4SiPSe2", "space_group": "P2/m", "property": "orbital make-up of the electronic states", "method": {"name": "r²SCAN, with Löwdin's projections of the states", "program": "our DFT code", "known_error": "In our tests on 61 crystals, our DFT code and VASP agreed within 0.05 eV on a centre and 1 point on a share nine times in ten, but another choice of orbitals often changes a share by 10 to 60% of itself, and typically moves a centre by 0.1 eV, or by 0.3 for an early metal's d and 0.7 for a metal's p."}, "notes": ["Our DFT code projects the states on free atoms' orbitals, made orthogonal by Löwdin's method, and our own script averages over energy, so counts and shares are approximate.", "A shell's centre is the mean energy of the middle 80% of its filled states, over all its element's atoms, and its marks are the means around their 10% and 90% points. Its count includes its share of the bonds, so a formally empty shell has one too.", "Energies are from the Fermi level, and states are counted down to −17 eV. A shell may have gaps between its marks, so its centre is a mean and needn't be a level. Weight in a distant band can pull a mark far out, and the centre too.", "Densities of states are of both spins, and are converged to about 5%, except beside narrow peaks and in dips. Those at the Fermi level are averaged over about 0.1 eV, so beside a steep edge they take in its tail.", "The rest of the states lies in shells that aren't named, such as most elements' outer s, or in no orbital, as between the atoms. Most metals' empty p shells aren't projected on, so their neighbours' counts and shares take in part of that weight.", "The d shell of Sc is wide enough to take in part of the neighbours' states, so its weight in the filled states and at the Fermi level can be too high.", "These states are calculated without spin–orbit coupling, which would split Se 4p."], "structure": {"cell": {"a": 6.638, "b": 3.826, "c": 6.71, "beta": 109.19}, "sites": [["Sc", "2m", 0.2572, 0, 0.7707], ["Sc", "2n", 0.2452, 0.5, 0.2333], ["Si", "1a", 0, 0, 0], ["P", "1e", 0.5, 0.5, 0], ["Se", "1f", 0, 0.5, 0.5], ["Se", "1g", 0.5, 0, 0.5]], "relaxed_in": "r²SCAN", "starting_structure": "a calculated one from the Alexandria database"}, "values": {"filled_shells": {"Sc 3d": {"electrons_per_atom": 1.8, "centre_eV": -3.0, "lower_mark_eV": null, "upper_mark_eV": -0.7}, "Si 3p": {"electrons_per_atom": 3.4, "centre_eV": -2.09, "lower_mark_eV": -4.4, "upper_mark_eV": -1.2}, "P 3p": {"electrons_per_atom": 4.1, "centre_eV": -3.37, "lower_mark_eV": -5.0, "upper_mark_eV": -2.2}, "Se 4p": {"electrons_per_atom": 4.8, "centre_eV": -4.55, "lower_mark_eV": -5.8, "upper_mark_eV": -3.1}}, "states_at_the_fermi_level_per_eV_per_atom": 0.26, "mean_states_per_eV_per_atom_in_ranges_from_the_fermi_level": {"−1.5 to 0 eV": 0.21, "−0.3 to 0 eV": 0.22, "0 to 0.3 eV": 0.36, "0 to 1.5 eV": 0.61}, "shares_at_the_fermi_level_percent": {"Sc 3d": 83, "Se 4p": 5, "Si 3p": 4, "P 3p": 2, "the rest": 6}, "states_at_the_fermi_level_per_eV_per_atom_of_its_element": {"Sc 3d": 0.42, "Si 3p": 0.085, "P 3p": 0.045, "Se 4p": 0.05}}, "ground_state": {"method": "r²SCAN", "program": "our DFT code", "energy_above_hull_meV_per_atom": 22, "magnetic_order": "none"}, "notes_on_the_results": {"notes": ["Part of Sc 3d lies far down, among the s bands, which pull its lower mark down to −7.5 eV, so that isn't given as a value.", "Within 1.5 eV of the Fermi level the density of states, per eV and atom and averaged over about 0.1 eV, is highest (1.25) at the upper end of that range. Within 1.5 eV of the Fermi level it is lowest (0.093) at −0.65 eV."]}, "run_times": {"this_property": ["Our DFT code, r²SCAN single point with density of states (8 atoms, 324 k-points, 2,057-point k-mesh for the density of states): 29 s on 16 vCPUs (AMD EPYC)."]}}